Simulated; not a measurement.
{"formula": "Cs2AgYbCl6", "space_group": "Fm-3m", "property": "band gap", "method": {"name": "HSE06, without phonons or spin–orbit coupling", "program": "dft", "known_error": "We have no test on such magnets, and in our tests on 44 magnetic insulators of 3d metals HSE06 missed the measured gap by 0.7 eV on average."}, "notes": ["Whether the gap is direct is judged in the zone of the magnetic cell, which is twice as large as the crystal's primitive cell and folds its bands.", "Spin–orbit coupling, which is left out, splits a partly filled f shell, and may change this gap markedly.", "The remaining notes are on the crystal's structure and ground state.", "r²SCAN binds trivalent Yb too weakly, by about 0.6 eV for each Yb atom beyond its usual error, and divalent YbCl₂ by 0.4, in our tests against measurement. It also puts Yb's filled 4f levels too high, which narrows the gap of a compound of divalent Yb or closes it.", "r²SCAN+rVV10 can choose the wrong magnetic order, or give one to a crystal that really has none."], "caution": "The crystal's structure or ground state is in some doubt; see the notes after the results.", "structure": {"cell": {"a": 10.536}, "sites": [["Cs", "8c", 0.25, 0.25, 0.25], ["Ag", "4a", 0, 0, 0], ["Yb", "4b", 0.5, 0.5, 0.5], ["Cl", "24e", 0.2541, 0, 0]], "relaxed_in": "r²SCAN+rVV10", "starting_structure": "a guess, made by putting other elements into another crystal's structure, and relaxing or resizing it with learned potentials"}, "values": {"band_gap_eV": 2.59, "gap_type": "direct", "least_direct_gap_eV": 2.59, "band_gap_with_spin_orbit_eV": null, "sizes_of_the_largest_moments_within_atomic_spheres_μB": {"Yb": 0.98}}, "ground_state": {"method": "r²SCAN+rVV10", "program": "dft", "energy_above_hull_meV_per_atom": 0, "band_gap_eV": 0.15, "band_gap_with_spin_orbit_eV": 0.15, "magnetic_order": "antiferromagnetic"}, "notes_on_the_results": {"notes": ["HSE06 with spin–orbit coupling isn't set up here for magnets. The change that the coupling makes in r²SCAN+rVV10 would leave a gap of 2.59 eV, but what it does to this partly filled shell there needn't hold in HSE06.", "The remaining notes are on the crystal's structure and ground state.", "A distortion to a lower symmetry strains the crystal by up to 0.4% and shifts atoms by up to 0.02 Å, which is averaged out in the structure that is given."]}, "run_times": {"this_property": ["HSE06 single point with band energies, 2 runs (20 atoms, 16 k-points, spin-polarised): 8.3 min (bands at 3 k-points) and 14 min (bands at 5 k-points) on 16 vCPUs (Intel Xeon)."]}}